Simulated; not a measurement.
{"formula": "FeIr3", "space_group": "P6_3/mmc", "property": "electric field gradients and quadrupole couplings", "method": {"name": "r²SCAN", "program": "dft", "known_error": "These runs use the DFT code's usual PAW data, as the ground state did."}, "notes": ["The gradients are for atoms at rest. Vzz is the tensor's principal value of largest size. A coupling is the size of eQVzz/h, for the isotope's tabulated quadrupole moment Q (Stone, IAEA, INDC(NDS)-0833, 2021).", "Spin–orbit coupling is left out, which can move the gradients at and beside Ir. In our tests it moved some heavy elements' by next to nothing, and Bi's in Bi₂Se₃ by over half.", "The remaining notes are on the crystal's structure and ground state.", "r²SCAN puts the magnetic metals Cr, Fe and Co too low in energy beside many of their compounds, so one that has been made can seem unstable, most of all where that element is among its competing phases.", "r²SCAN can give a metal moments that are too large, or that the real one lacks, and can choose the wrong order."], "caution": "Some of these results are doubtful; see the notes after them.", "structure": {"cell": {"a": 5.411, "c": 4.34}, "sites": [["Fe", "2c", "1/3", "2/3", 0.25], ["Ir", "6h", 0.8309, 0.6618, 0.25]], "relaxed_in": "r²SCAN", "starting_structure": "a calculated one from the Materials Project"}, "values": {"sites": {"Fe": {"Vzz_1e21_V_per_m2": -0.91, "asymmetry": 0.89}, "Ir": {"Vzz_1e21_V_per_m2": 1.82, "asymmetry": 0.68, "isotope": "191Ir", "quadrupole_coupling_size_MHz": 36.0, "highest_NQR_line_MHz": 19.3}}}, "ground_state": {"method": "r²SCAN", "program": "dft", "energy_above_hull_meV_per_atom": 40, "magnetic_order": "antiferromagnetic"}, "notes_on_the_results": {"notes": ["At Ir, a coarser mesh of k-points changes the gradient by 8%.", "By Löwdin's projections in the DFT code, Ir's d orbitals hold 7.95 electrons, and dxy + dx²−y² − (dxz + dyz)/2 − dz² is +0.03, with z along the axis of Vzz. These counts move charge from anions to cations, so they compare only between sites with like neighbours, and to about 0.03 electron. A positive imbalance makes Vzz more positive, but uneven p orbitals, which aren't counted, often outweigh it.", "The gradient at Ir is less sure than the known error says.", "At Fe, a coarser mesh of k-points may change the gradient by up to a quarter, or by 0.04 × 10²¹ V/m² where it is small.", "The gradients are those of the magnetic state, whose order, uneven filling of the orbitals or slight distortion can give a site a gradient or an asymmetry that the structure's symmetry forbids. Where it makes a site's atoms differ, the largest is given. Vzz runs from −1.54 to +1.82 at Ir. An NQR line leaves out the hyperfine field of that order, which would split it.", "Where the asymmetry is near 1, Vzz's sign and axis say little."]}, "run_times": {"this_property": ["r²SCAN single point with electric field gradients (32 atoms, 240 k-points, spin-polarised): 3.6 min on 16 vCPUs (Intel Xeon).", "r²SCAN single point with electric field gradients on a coarser k-mesh as a check (32 atoms, 126 k-points, spin-polarised): 3.0 min on 16 vCPUs (Intel Xeon).", "r²SCAN single point (32 atoms, 432 k-points, spin-polarised): 7.5 min on 16 vCPUs (AMD EPYC).", "Together these used 3.7 vCPU-hours."]}}